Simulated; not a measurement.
{"formula": "SrMgZn", "space_group": "P2_1/c", "property": "electric field gradients and quadrupole couplings", "method": {"name": "r²SCAN", "program": "dft", "known_error": "In our tests on 74 crystals, 83 quadrupole couplings of various elements lay typically 10% from the measured ones, and within 25% four times in five, though small ones can be far off."}, "notes": ["The gradients are for atoms at rest. Vzz is the tensor's principal value of largest size. A coupling is the size of eQVzz/h, for the isotope's tabulated quadrupole moment Q (Stone, IAEA, INDC(NDS)-0833, 2021)."], "caution": "Some of these results are doubtful; see the notes after them.", "values": {"sites": {"Sr": {"Vzz_1e21_V_per_m2": -3.22, "asymmetry": 0.76, "isotope": "87Sr", "quadrupole_coupling_size_MHz": 23.7, "highest_NQR_line_MHz": 3.76}, "Mg": {"Vzz_1e21_V_per_m2": -1.11, "asymmetry": 0.86, "isotope": "25Mg", "quadrupole_coupling_size_MHz": 5.32, "highest_NQR_line_MHz": 1.44}, "Zn": {"Vzz_1e21_V_per_m2": -2.12, "asymmetry": 0.85, "Vzz_axis": "at 27° to its shortest bond (to Zn)", "isotope": "67Zn", "quadrupole_coupling_size_MHz": 6.26, "highest_NQR_line_MHz": 1.7}}}, "structure": {"cell": {"a": 6.887, "b": 6.092, "c": 8.602, "beta": 111.53}, "sites": [["Sr", "4e", 0.1756, 0.1079, 0.3715], ["Mg", "4e", 0.416, 0.6064, 0.303], ["Zn", "4e", 0.188, 0.6016, 0.5281]], "relaxed_in": "r²SCAN", "starting_structure": "a calculated one from the Alexandria database"}, "ground_state": {"method": "r²SCAN", "program": "dft", "energy_above_hull_meV_per_atom": 25, "magnetic_order": "none"}, "notes_on_the_results": {"notes": ["At Sr and Mg, a coarser mesh of k-points may change the gradient by up to a quarter, or by 0.04 × 10²¹ V/m² where it is small.", "Where the asymmetry is near 1, Vzz's sign and axis say little.", "The remaining notes are on the crystal's structure and ground state.", "Another structure of this formula, one built by analogy with a form of SrMgPt, in space group P4/nmm, lies 20 meV per atom below the crystal."]}, "run_times": {"this_property": ["r²SCAN single point with electric field gradients, 2 runs (12 atoms): 21 s (270 k-points) and 43 s (576 k-points) on 16 vCPUs (Intel Xeon)."]}}